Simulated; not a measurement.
{"material": "amorphous SiO₂/largely crystalline HfO₂ with an oxide layer of 75% Sc and 25% Bi", "family": "dipole layers between amorphous silica and largely crystalline hafnia", "design": {"dopant": "Bi", "codopant": "Sc", "share": 75}, "added_cations_1e14_per_cm2": {"Bi": 1.81, "Sc": 5.44}, "method": "Learned potentials made this structure. NEP89 quenched the two films, and PET-MAD relaxed them, and then, with every mass set to 25 u, melted the middle of the stack at 5000 K, held it at 3200 K for 4.5 ps, cooled it to 1400 K in 9 ps and then to 100 K, and relaxed it. r²SCAN at 500 eV (PAW, Γ point, dipole correction) then relaxed it for up to 12 steps, towards 0.12 eV/Å. Atoms tagged 0 stayed where the potentials put them, and those tagged 2 moved as one body. The undoped stacks' and crystalline oxides' values were calculated beforehand in the DFT code, with the same PAW files. A threshold shift is the vacuum step of a blank, which is the same stack with a layer of HfO₂, less this stack's.", "check_against_measurements": "This method missed its check: for six elements, differences between mean shifts were 0.32 V off, where 0.25 was allowed and predicting no change gives 0.44. That supports a large change's direction, and not its size. The other quantities are unchecked. No measured shift was compared for Bi. Measured with Sc alone, in other stacks: −0.05 V for a whole film of its oxide, with fixed charge taken out (Adachi et al., ECS Transactions 11(4), 157, 2007).", "limits": "There is no silicon channel, gate metal or fixed charge, and the layer was put at the interface by hand. The potentials have no explicit long-range electrostatics. PET-MAD's energies favour large dipoles more than r²SCAN's do, so it probably exaggerates differences between layers. The slab's free faces can set its gap. The melt's height is fixed by an assumed volume for each oxide, which the added thickness mostly repeats.", "note": "This is one small glass. Its step scatters from glass to glass by 0.6 to 1.2 V, depending on the layer, so only the mean of many is a prediction. A state's shares are as the DFT code divides it among the atoms, and another division would give other shares.", "zero_of_the_shifts": "The blank only adds HfO₂ to HfO₂, which should shift nothing, yet its vacuum step lies 0.26 ± 0.05 V from that of the stack with no layer, for an unknown cause. So the zero of these shifts is unsure by about that much, and those from the blank were mostly more negative than the measured ones.", "threshold_shift_of_all_cells_V": {"mean": -0.292, "standard_error": 0.066, "cells": 126, "mean_from_the_stack_with_no_layer": -0.022}, "r2SCAN": {"vacuum_step_hafnia_less_silica_eV": -0.379, "slab_gap_eV": 3.223, "highest_filled_state_shares": {"O": 0.95, "Si": 0.0, "Hf": 0.05, "Sc": 0.0, "Bi": 0.0}, "lowest_empty_state_shares": {"O": 0.36, "Si": 0.01, "Hf": 0.01, "Sc": 0.17, "Bi": 0.45}, "threshold_shift_V": -1.301, "largest_force_left_eV_per_angstrom": 0.103, "dopants": {"Bi": {"effective_coordination_number": 3.74, "oxygen_bond_angstrom": 2.188, "share_of_its_oxygens_on_Si": 0.14, "share_of_its_oxygens_on_Hf": 0.57}, "Sc": {"effective_coordination_number": 4.84, "oxygen_bond_angstrom": 2.072, "share_of_its_oxygens_on_Si": 0.33, "share_of_its_oxygens_on_Hf": 0.67}}, "Si_O_Si_bridges": 42, "oxygens_on_one_Si": 12, "O_O_bonds": 0}, "structure_from_the_learned_potentials": {"cell_angstrom": [10.5, 10.5, 29.0], "elements": "O O Si O O Si O Si Si O O O Si O O O O O O O O O O Si O O O O O Si Si O Si Si O O O O Si O O O O Si Si O Si Si Si O O Si Si O Si O O O Si O O O Si O Si O O Si O O O Si O O Hf O O O Hf O Hf O O O O O O Hf O O Hf O O O O O Hf O Hf O Hf O Hf O Hf Hf O Hf Hf Hf O Hf O O Hf O O Hf O Hf O Hf O O O O O O O O Hf Hf O Hf O O O O Hf O Hf O O O O O O O O Sc O Sc Sc O Sc O Sc Bi Sc O Bi O O O", "tags": "10111001000001111011110001100110010111100010001010000010110100100001101012122121121112211211112112221122221222212121212211221221111211122221121211111111111111111111", "positions_angstrom": [[6.677, 7.477, 11.184], [4.267, 9.809, 8.74], [2.519, 1.632, 11.697], [8.691, 4.101, 10.89], [1.709, 9.886, 14.154], [1.011, 0.326, 6.693], [6.202, 9.382, 6.82], [7.685, 0.242, 12.079], [4.406, 6.244, 7.162], [1.91, 1.123, 5.591], [3.037, 5.492, 7.552], [6.726, 3.792, 5.132], [10.164, 8.204, 6.58], [0.9, 6.533, 10.184], [6.274, 10.159, 12.611], [3.479, 1.102, 12.917], [0.974, 4.521, 11.894], [7.624, 4.59, 7.55], [2.512, 8.495, 10.046], [9.137, 4.175, 13.478], [4.309, 9.642, 14.338], [2.588, 0.617, 10.408], [8.337, 10.475, 7.81], [10.288, 6.881, 9.122], [7.386, 8.302, 8.859], [1.825, 4.036, 9.292], [8.293, 9.616, 11.059], [5.408, 3.419, 7.414], [9.9, 5.67, 8.116], [2.209, 7.183, 10.97], [5.812, 9.279, 13.912], [10.489, 1.35, 7.398], [3.357, 1.663, 6.118], [2.253, 4.39, 10.834], [8.288, 2.269, 6.478], [1.058, 1.82, 12.317], [3.116, 5.808, 10.88], [2.866, 0.994, 15.644], [7.851, 8.193, 10.376], [9.252, 4.658, 5.628], [2.946, 2.609, 7.399], [0.332, 9.541, 5.967], [3.138, 3.105, 11.305], [2.288, 4.052, 7.727], [7.985, 3.82, 6.16], [8.599, 2.178, 9.114], [7.834, 2.904, 10.297], [4.647, 9.438, 7.199], [2.75, 9.945, 9.31], [0.233, 6.815, 5.945], [1.908, 10.267, 7.917], [6.268, 4.406, 8.403], [8.918, 1.454, 7.717], [4.84, 5.424, 5.796], [3.101, 0.226, 14.227], [10.433, 8.205, 8.194], [6.131, 5.233, 12.472], [6.452, 3.62, 9.793], [7.622, 9.087, 7.474], [9.104, 7.114, 10.289], [4.16, 0.255, 6.346], [5.475, 5.844, 8.37], [9.134, 0.581, 14.925], [4.175, 7.852, 6.952], [10.364, 5.351, 6.583], [8.543, 8.26, 6.421], [1.026, 4.237, 6.726], [6.733, 6.723, 12.62], [8.304, 6.623, 13.088], [4.233, 2.712, 5.202], [7.477, 1.694, 11.36], [5.255, 3.833, 5.817], [8.603, 0.554, 13.398], [6.711, 0.727, 23.808], [1.371, 2.619, 19.51], [6.714, 4.227, 23.818], [1.46, 0.725, 23.808], [10.195, 4.352, 20.292], [2.755, 9.468, 23.439], [0.578, 1.584, 17.674], [7.987, 4.444, 20.124], [9.481, 2.475, 22.049], [5.335, 0.674, 20.21], [4.5, 3.982, 17.902], [8.012, 7.046, 16.5], [9.152, 7.727, 23.86], [6.759, 5.974, 21.856], [3.34, 7.842, 17.347], [5.65, 4.173, 20.168], [6.756, 9.477, 21.851], [1.034, 5.904, 19.585], [1.774, 8.704, 16.426], [2.796, 7.033, 19.263], [5.377, 7.552, 20.037], [6.76, 2.484, 21.854], [2.837, 9.512, 18.818], [9.45, 2.705, 17.233], [1.508, 5.971, 21.856], [2.758, 2.471, 23.442], [6.712, 7.728, 23.809], [9.673, 8.112, 16.92], [8.218, 3.072, 18.724], [8.007, 9.474, 23.434], [4.228, 9.47, 22.049], [0.094, 0.725, 22.334], [8.008, 2.473, 23.438], [2.628, 5.71, 17.253], [8.008, 5.974, 23.441], [2.756, 5.969, 23.444], [0.093, 7.724, 22.335], [3.901, 7.721, 23.866], [6.67, 10.314, 16.992], [3.906, 4.22, 23.868], [6.77, 4.779, 15.161], [5.342, 7.722, 22.338], [0.287, 7.724, 20.256], [4.23, 5.972, 22.055], [1.134, 0.165, 16.291], [1.459, 7.721, 23.811], [0.096, 4.224, 22.339], [7.824, 5.972, 19.106], [1.061, 9.512, 19.69], [9.152, 0.722, 23.859], [9.479, 9.475, 22.043], [3.471, 7.121, 15.364], [3.9, 0.716, 23.862], [1.51, 2.481, 21.855], [5.912, 7.686, 13.633], [2.527, 4.446, 19.866], [8.212, 1.23, 16.146], [4.197, 5.487, 19.281], [5.347, 4.224, 22.342], [9.482, 4.305, 16.101], [4.964, 2.353, 19.069], [5.18, 9.031, 17.68], [4.232, 2.474, 22.055], [1.506, 9.472, 21.852], [9.156, 4.222, 23.862], [5.342, 0.722, 22.336], [3.073, 1.866, 19.102], [0.85, 5.201, 16.408], [1.463, 4.224, 23.816], [0.132, 6.626, 17.897], [9.48, 5.974, 22.052], [10.42, 1.607, 15.06], [0.617, 3.971, 18.054], [9.786, 9.698, 15.483], [0.076, 9.592, 18.0], [1.654, 4.211, 14.889], [6.759, 7.388, 18.233], [6.773, 9.696, 15.129], [4.622, 9.412, 19.73], [9.647, 5.43, 11.858], [5.782, 1.441, 17.572], [0.521, 3.182, 13.627], [0.451, 0.845, 20.229], [1.827, 7.862, 14.436], [4.293, 5.04, 15.952], [8.518, 5.797, 15.064], [7.929, 9.102, 17.935], [6.96, 3.613, 13.483], [0.048, 6.825, 15.278], [5.043, 6.433, 17.539], [1.842, 7.511, 12.479]]}, "structure_after_r2SCAN": {"cell_angstrom": [10.5, 10.5, 29.0], "elements": "O O Si O O Si O Si Si O O O Si O O O O O O O O O O Si O O O O O Si Si O Si Si O O O O Si O O O O Si Si O Si Si Si O O Si Si O Si O O O Si O O O Si O Si O O Si O O O Si O O Hf O O O Hf O Hf O O O O O O Hf O O Hf O O O O O Hf O Hf O Hf O Hf O Hf Hf O Hf Hf Hf O Hf O O Hf O O Hf O Hf O Hf O O O O O O O O Hf Hf O Hf O O O O Hf O Hf O O O O O O O O Sc O Sc Sc O Sc O Sc Bi Sc O Bi O O O", "tags": "10111001000001111011110001100110010111100010001010000010110100100001101012122121121112211211112112221122221222212121212211221221111211122221121211111111111111111111", "positions_angstrom": [[6.741, 7.452, 11.215], [4.267, 9.809, 8.74], [2.65, 1.616, 11.658], [8.708, 4.067, 10.934], [1.905, 9.889, 14.072], [1.011, 0.326, 6.693], [6.202, 9.382, 6.82], [7.824, 0.228, 12.083], [4.406, 6.244, 7.162], [1.91, 1.123, 5.591], [3.037, 5.492, 7.552], [6.726, 3.792, 5.132], [10.164, 8.204, 6.58], [0.91, 6.513, 10.174], [6.438, 10.12, 12.627], [3.676, 1.074, 12.815], [1.106, 4.499, 11.872], [7.624, 4.59, 7.55], [2.51, 8.458, 9.97], [9.36, 4.178, 13.466], [4.445, 9.537, 14.218], [2.619, 0.592, 10.385], [8.337, 10.475, 7.81], [10.288, 6.881, 9.122], [7.386, 8.302, 8.859], [1.826, 4.012, 9.28], [8.392, 9.595, 11.039], [5.408, 3.419, 7.414], [9.9, 5.67, 8.116], [2.267, 7.144, 10.905], [5.994, 9.243, 13.929], [10.489, 1.35, 7.398], [3.357, 1.663, 6.118], [2.345, 4.359, 10.794], [8.288, 2.269, 6.478], [1.217, 1.809, 12.32], [3.184, 5.784, 10.766], [3.152, 0.957, 15.555], [7.882, 8.185, 10.374], [9.252, 4.658, 5.628], [2.946, 2.609, 7.399], [0.332, 9.541, 5.967], [3.255, 3.081, 11.219], [2.288, 4.052, 7.727], [7.985, 3.82, 6.16], [8.599, 2.178, 9.114], [7.844, 2.892, 10.312], [4.647, 9.438, 7.199], [2.752, 9.926, 9.294], [0.233, 6.815, 5.945], [1.908, 10.267, 7.917], [6.268, 4.406, 8.403], [8.918, 1.454, 7.717], [4.84, 5.424, 5.796], [3.306, 0.199, 14.127], [10.433, 8.205, 8.194], [6.288, 5.186, 12.555], [6.473, 3.618, 9.788], [7.622, 9.087, 7.474], [9.115, 7.096, 10.268], [4.16, 0.255, 6.346], [5.475, 5.844, 8.37], [9.417, 0.58, 14.874], [4.175, 7.852, 6.952], [10.364, 5.351, 6.583], [8.543, 8.26, 6.421], [1.026, 4.237, 6.726], [6.893, 6.678, 12.642], [8.485, 6.579, 13.026], [4.233, 2.712, 5.202], [7.529, 1.665, 11.364], [5.255, 3.833, 5.817], [8.792, 0.559, 13.368], [7.214, 0.65, 23.713], [1.789, 2.575, 19.417], [7.217, 4.149, 23.723], [1.963, 0.648, 23.714], [10.703, 4.319, 20.194], [3.258, 9.39, 23.345], [0.905, 1.545, 17.617], [8.446, 4.526, 20.084], [9.984, 2.398, 21.954], [5.723, 0.572, 20.105], [4.93, 3.98, 17.879], [8.349, 7.051, 16.436], [9.655, 7.65, 23.766], [7.262, 5.896, 21.762], [3.684, 7.818, 17.256], [6.13, 4.154, 20.1], [7.259, 9.399, 21.756], [1.5, 5.858, 19.464], [2.067, 8.663, 16.334], [3.265, 7.042, 19.214], [5.82, 7.492, 19.973], [7.263, 2.406, 21.76], [3.157, 9.498, 18.684], [9.808, 2.713, 17.186], [2.011, 5.894, 21.762], [3.261, 2.393, 23.347], [7.215, 7.651, 23.715], [10.032, 8.087, 16.849], [8.649, 3.127, 18.695], [8.51, 9.396, 23.34], [4.731, 9.392, 21.954], [0.597, 0.647, 22.24], [8.511, 2.396, 23.344], [2.952, 5.704, 17.224], [8.511, 5.896, 23.347], [3.259, 5.891, 23.349], [0.596, 7.646, 22.241], [4.404, 7.644, 23.772], [7.011, 10.33, 17.006], [4.409, 4.142, 23.774], [7.077, 4.78, 15.196], [5.845, 7.644, 22.244], [0.726, 7.64, 20.169], [4.733, 5.894, 21.961], [1.423, 0.14, 16.239], [1.962, 7.643, 23.717], [0.6, 4.147, 22.244], [8.27, 6.012, 19.022], [1.417, 9.456, 19.602], [9.655, 0.644, 23.765], [9.982, 9.398, 21.948], [3.762, 7.062, 15.303], [4.403, 0.638, 23.767], [2.013, 2.403, 21.76], [6.163, 7.65, 13.708], [2.986, 4.416, 19.763], [8.526, 1.216, 16.113], [4.655, 5.489, 19.259], [5.85, 4.146, 22.248], [9.823, 4.299, 16.032], [5.378, 2.342, 19.072], [5.533, 9.012, 17.655], [4.735, 2.396, 21.96], [2.009, 9.394, 21.758], [9.658, 4.145, 23.768], [5.844, 0.644, 22.242], [3.488, 1.836, 19.011], [1.195, 5.194, 16.333], [1.966, 4.146, 23.722], [0.5, 6.603, 17.817], [9.983, 5.896, 21.958], [10.696, 1.611, 15.001], [1.027, 3.919, 17.923], [10.068, 9.688, 15.409], [0.414, 9.563, 17.93], [1.954, 4.207, 14.8], [7.13, 7.403, 18.163], [6.908, 9.737, 15.143], [4.923, 9.334, 19.683], [9.778, 5.395, 11.818], [6.206, 1.496, 17.556], [0.742, 3.201, 13.624], [0.903, 0.796, 20.147], [2.129, 7.853, 14.382], [4.646, 4.995, 15.94], [8.829, 5.79, 15.032], [8.298, 9.093, 17.883], [7.224, 3.589, 13.537], [0.348, 6.813, 15.198], [5.4, 6.431, 17.457], [1.982, 7.47, 12.423]]}, "run_times": ["melt and quench of 2 cells with the learned potential PET-MAD, 64 runs (164 atoms): 3,296 to 5,388 s each on 4 vCPUs (AMD EPYC).", "r²SCAN relaxation, 126 runs (164 atoms): 92 to 1,962 s each on 16 vCPUs (AMD EPYC, Intel Xeon).", "HSE06 single point, 4 runs (164 atoms): 405 to 858 s each on 16 vCPUs (AMD EPYC, Intel Xeon)."]}